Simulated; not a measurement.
{"formula": "K3SmAc2S6", "space_group": "C2/m", "property": "electric field gradients and quadrupole couplings", "method": {"name": "r²SCAN+rVV10", "program": "our DFT code", "known_error": "In our tests on 74 crystals, 83 quadrupole couplings of various elements lay typically 10% from the measured ones, and within 25% four times in five, though small ones can be far off."}, "notes": ["The gradients are for atoms at rest. Vzz is the tensor's principal value of largest size. A coupling is the size of eQVzz/h, for the isotope's tabulated quadrupole moment Q (Stone, IAEA, INDC(NDS)-0833, 2021). A site's number counts its element's sites in the structure's order.", "We haven't compared a gradient at Ac with measurement, so the known error doesn't cover it.", "Any hyperfine field from the 4f moments of Sm is left out.", "The values leave out spin–orbit coupling.", "The remaining notes are on the crystal's structure and ground state.", "Sm is calculated as trivalent, with its 4f electrons held in the core, so their moment and levels are left out. Its PAW file is pslibrary's, regenerated with an added f projector that was set by agreement with VASP.", "Sm's empty 4f level may really lie below the conduction band, and narrow the gap.", "The gap in r²SCAN+rVV10 is usually too narrow, unless a real 4f level lies inside it.", "The ground state's values with spin–orbit coupling are our DFT code's without it, plus the changes that VASP finds in r²SCAN, since our DFT code can't add it with our PAW files that hold 4f electrons in the core."], "caution": "Some of these results are doubtful; see the notes after them.", "values": {"sites": {"K1": {"Vzz_1e21_V_per_m2": -0.97, "asymmetry": 0.98, "isotope": "39K", "quadrupole_coupling_size_MHz": 1.42, "highest_NQR_line_MHz": 0.813}, "K2": {"Vzz_1e21_V_per_m2": -1.03, "asymmetry": 0.64, "Vzz_axis": "at 55° to its shortest bond (to S)", "isotope": "39K", "quadrupole_coupling_size_MHz": 1.5, "highest_NQR_line_MHz": 0.798}, "Sm": {"Vzz_1e21_V_per_m2": null}, "Ac": {"Vzz_1e21_V_per_m2": 13.7, "asymmetry": 0.36}, "S1": {"Vzz_1e21_V_per_m2": 1.44, "asymmetry": 0.7, "isotope": "33S", "quadrupole_coupling_size_MHz": 2.42, "highest_NQR_line_MHz": 1.31}, "S2": {"Vzz_1e21_V_per_m2": -0.4, "asymmetry": 0.25, "isotope": "33S", "quadrupole_coupling_size_MHz": 0.677, "highest_NQR_line_MHz": 0.342}, "S3": {"Vzz_1e21_V_per_m2": -1.79, "asymmetry": 0.69, "isotope": "33S", "quadrupole_coupling_size_MHz": 3.0, "highest_NQR_line_MHz": 1.62}}}, "structure": {"cell": {"a": 19.17, "b": 4.307, "c": 8.841, "beta": 105.15}, "sites": [["K", "2a", 0, 0, 0], ["K", "4i", 0.3336, 0, 0.6667], ["Sm", "2c", 0, 0, 0.5], ["Ac", "4i", 0.3358, 0, 0.1718], ["S", "4i", 0.1531, 0, 0.5912], ["S", "4i", 0.1732, 0, 0.067], ["S", "4i", 0.4958, 0, 0.2833]], "relaxed_in": "r²SCAN+rVV10", "starting_structure": "a calculated one from the Alexandria database"}, "ground_state": {"method": "r²SCAN+rVV10", "program": "our DFT code", "energy_above_hull_meV_per_atom": 12, "magnetic_order_without_4f_moments": "none"}, "notes_on_the_results": {"notes": ["In 10²¹ V/m², Vzz comes out as +5.79 (asymmetry 0.11) at Sm. That isn't given as a value, since the 4f electrons are frozen as a round shell, which leaves out their own gradient.", "Where the asymmetry is near 1, Vzz's sign and axis say little."]}, "run_times": {"this_property": ["Our DFT code, r²SCAN+rVV10 single point with electric field gradients (12 atoms, 135 k-points): 17 s on 16 vCPUs (Intel Xeon)."]}}